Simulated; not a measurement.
{"formula": "Zn2V4O9", "space_group": "P-1", "property": "refractive index and optical absorption", "method": {"name": "r²SCAN+U by independent particles, moved to HSE06's gap, without excitons, local fields, phonons or spin–orbit coupling", "program": "dft", "known_error": "We have no test on magnets, and in our tests on 54 other crystals with direct gaps over 1.2 eV, it missed the refractive index measured below the gap by 3% on average."}, "notes": ["Those differ slightly, which adds to the error of any difference between the runs, and can by itself fail a check.", "HSE06 can hold up moments and open a false gap in a compound that is really a metal, as many with one d electron or a mixed valence are.", "The onsets share the error of HSE06's gap. In our tests on seven magnetic oxides of Ti or V, HSE06's gap was 0.9 to 2.2 eV wider than the measured one.", "Coordinates of k are in the reciprocal axes of the conventional cell.", "The remaining notes are on the crystal's structure and ground state.", "In our tests on oxides, the gap in r²SCAN with a U missed measured ones by 0.5 eV on average, and was about as often too wide as too narrow.", "r²SCAN+U can choose the wrong magnetic order, or give one to a crystal that really has none."], "caution": "Some of these results are doubtful; see the notes after them.", "structure": {"cell": {"a": 5.008, "b": 5.031, "c": 13.811, "alpha": 89, "beta": 89.41, "gamma": 60.24}, "sites": [["Zn", "2i", 0.0138, 0.0059, 0.3571], ["Zn", "2i", 0.0156, 0.9916, 0.143], ["V", "2i", 0.3276, 0.3235, 0.685], ["V", "2i", 0.3319, 0.32, 0.9821], ["V", "2i", 0.3489, 0.3334, 0.1879], ["V", "2i", 0.3452, 0.3211, 0.4819], ["O", "2i", 0.0068, 0.6679, 0.2477], ["O", "2i", 0.0305, 0.6179, 0.5801], ["O", "2i", 0.0349, 0.3455, 0.0813], ["O", "2i", 0.3124, 0.01, 0.2498], ["O", "2i", 0.345, 0.0109, 0.5841], ["O", "2i", 0.3481, 0.6199, 0.0789], ["O", "2i", 0.3477, 0.6627, 0.7526], ["O", "2i", 0.3682, 0.9845, 0.9153], ["O", "2i", 0.3829, 0.6559, 0.4194]], "relaxed_in": "r²SCAN+U (U = 1 eV on V)", "starting_structure": "a calculated one from the Alexandria database"}, "values": {"refractive_index_at_long_wavelengths": 3.18, "electronic_permittivity": 10.3, "refractive_index_at_589_nm": 1.96, "refractive_index_at_589_nm_by_polarisation": {"at 17° from b": 1.56, "at 28° from c": 2.11, "at 28° from a": 2.21}, "birefringence_at_long_wavelengths": 0.859, "birefringence_at_589_nm": 0.646, "abbe_number": null, "onset_of_direct_absorption_at_1_per_μm_eV": 0.7, "onset_above_band_gap_eV": 0.02, "onset_of_direct_absorption_at_10_per_μm_eV": 0.97, "direct_absorption_at_589_nm_per_μm": 20, "efficiency_of_an_ideal_solar_cell_0.5_μm_thick_by_direct_absorption_percent": 22.4}, "ground_state": {"method": "r²SCAN+U", "program": "dft", "energy_above_hull_meV_per_atom": 58, "magnetic_order": "ferromagnetic"}, "notes_on_the_results": {"notes": ["Every transition is moved up by 0.51 eV, which makes the least direct gap 0.70 eV, as in HSE06. The band gap in HSE06 is 0.68 eV, and without phonons nothing is absorbed between the two.", "The transition across r²SCAN+U's least direct gap, at the zone-boundary point k = (0.5, 0, 0), is weak: its Kane energy 2|p|²/m is 0.10 eV, as a mean over polarisations. No transition at that point up to 3.0 eV higher has a mean Kane energy of 1 eV.", "Some polarisation reaches 1 per μm at 0.70 eV, and at 0.81 eV all of them do, a spread of 0.11 eV. The first polarisation lies at 4° from b and the last at 28° from a, 75° apart.", "Up to 8 eV, the mean ε₂, smoothed, has peaks of 7.5 at 1.0 eV and 6.8 at 7.3 eV.", "Light of 589 nm lies above the direct gap, so the index there is the real part of a complex one, which we haven't tested and which can change fast with the wavelength. The mean index doesn't rise from 656 nm to 486, where it is 2.16 and 1.77, so it has no Abbe number.", "The mean indices, the absorption, its onsets and the efficiency are from n and k averaged over the three principal polarisations, whose permittivities are the eigenvalues of the complex tensor. The electronic permittivity is the mean of those eigenvalues in the static limit, and so needn't be the mean index squared. At 589 nm the three polarisations have indices of 1.57, 2.15 and 2.16, and coefficients 4πk/λ of 16, 18 and 27 per μm. The principal polarisations aren't all linear here, so their indices differ from those of linear ones, which give the birefringence. The onsets that are given for single polarisations are for linear ones, which needn't be these. Where the polarisations differ much, a real film or powder can be far from their mean, depending on its grains' size and orientation.", "Sunlight (AM1.5G) offers 61.1 mA/cm² above the band gap of 0.68 eV, of which a film 500 nm thick on a mirror, with no reflection at its front, absorbs 60.5. With only the radiative loss of a perfect absorber with that gap, a film's efficiency would be 22.4%. That is as uncertain as the absorption near the edge.", "The shift exceeds the gap that it corrects, so the strength of the absorption near the edge is uncertain. Where that absorption is strong, the index is uncertain too, even at long wavelengths. In a magnet one shift for all transitions is crude, and those within an ion's own shell, which colour many such crystals, are missing."]}, "run_times": {"this_property": ["HSE06 single point with band energies, 2 runs (30 atoms, 24 k-points, spin-polarised): 2.1 min (bands at 6 k-points) and 3.4 min (bands at 7 k-points) on 16 vCPUs.", "PBEsol+U single point, 2 runs (30 atoms, 9 k-points, spin-polarised): 17 to 28 s each on 4 vCPUs.", "PBEsol+U search for the lowest filling of the orbitals (30 atoms, 9 k-points, spin-polarised, light settings): 3.8 min on 4 vCPUs (AMD EPYC).", "HSE06 single point with band energies (30 atoms, 24 k-points, bands at 6 k-points, spin-polarised): 17 min on 16 vCPUs (AMD EPYC).", "r²SCAN+U single point with independent-particle optics, 2 runs (30 atoms, 160 k-points, spin-polarised): 3.1 min (1 k-point for the optics, 74 empty bands) and 67 min (114 empty bands) on 16 vCPUs (AMD EPYC).", "Together these used 25 vCPU-hours."]}}